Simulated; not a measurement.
{"formula": "Ag2InAlTe4", "space_group": "I-4", "property": "self-trapping of a carrier as a small polaron", "of": {"carrier": "hole"}, "method": {"name": "r²SCAN+rVV10 supercell at one k-point, searched from several distortions in PBEsol, with the carrier's self-interaction avoided by taking its energy from an orbital of the distorted, neutral cell and its forces from a run with a twentieth of it", "program": "VASP 6.6.1, with our DFT code for the permittivities", "known_error": "In 34 cases in oxides and halides, of which only three were free holes, it agreed with measurement on whether a carrier traps itself."}, "notes": ["A starting distortion around a single atom was calculated for Te and Ag, and for no other element.", "Only a few of the crystal's bonds and sites were distorted, so a trap elsewhere isn't ruled out.", "The values leave out spin–orbit coupling.", "The remaining notes are on the crystal's structure and ground state.", "r²SCAN+rVV10 puts Cu's and Ag's filled d levels too high, so such a compound's gap is typically 0.6 to 1.1 eV too narrow, and can close.", "With spin–orbit coupling a gap in r²SCAN+rVV10 is usually too narrow, so it needn't be nearer the real one than the gap without."], "values": {"trapping_energy_eV": 0.0}, "structure": {"cell": {"a": 6.407, "c": 12.401}, "sites": [["Ag", "2a", 0, 0, 0], ["Ag", "2c", 0, 0.5, 0.25], ["In", "2b", 0, 0, 0.5], ["Al", "2d", 0, 0.5, 0.75], ["Te", "8g", 0.2374, 0.2584, 0.8693]], "relaxed_in": "r²SCAN+rVV10", "starting_structure": "a calculated one, made by putting other elements into a structure from the Materials Project or the Crystallography Open Database and relaxing it with the learned potential PET-OMat"}, "ground_state": {"method": "r²SCAN+rVV10", "program": "our DFT code", "energy_above_hull_meV_per_atom": 0, "magnetic_order": "none"}, "notes_on_the_results": {"notes": ["The supercell has 48 atoms, and its images lie 11.9 Å apart. In that cell, at one mean-value k-point, away from Γ, VASP relaxed five starting distortions with PBEsol, in which none bound the hole, and then the likeliest of them with r²SCAN+rVV10. In r²SCAN+rVV10, at that k-point, the undistorted cell's highest filled orbital is 66% on Te and 30% on Ag, counting only what lies within spheres about the atoms.", "No self-trapped hole was found. From the likeliest starting structure it spread too far to count as localised in both functionals, even when the forces that it exerts on the atoms were artificially increased. So the trapping energy is given as 0. A large polaron, wider than the cell, isn't ruled out."]}, "run_times": {"this_property": ["Our DFT code, r²SCAN single point, 2 runs (8 atoms): 15 s (36 k-points) and 30 s (144 k-points) on 4 vCPUs (Intel Xeon).", "Our DFT code, r²SCAN single point with band energies, 2 runs (8 atoms, 36 k-points): 8 s (bands at 3 k-points) and 37 s (bands at 49 k-points) on 4 vCPUs.", "Our DFT code, r²SCAN DFPT Γ-point phonons, permittivity and Born charges with their ground state (8 atoms, 5×5×5 k-mesh, 7×7×7 k-mesh for the density and further k-points of its own for the field's response): 2.3 min on 16 vCPUs (AMD EPYC).", "pydefect, finite-size charge corrections: 3 s on 4 vCPUs (AMD EPYC)."]}}